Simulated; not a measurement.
{"formula": "MnGa", "space_group": "C2/m", "property": "altermagnetism and spin splitting", "method": {"name": "r²SCAN", "program": "dft", "known_error": "Its classing of a given order agreed with a second analysis for all 137 antiferromagnets in our tests, so it is as sure as the calculated order and structure."}, "notes": ["The remaining notes are on the crystal's structure and ground state.", "r²SCAN can give a metal moments that are too large, or that the real one lacks, and can choose the wrong order.", "r²SCAN's large moments on Mn made several metals' volumes over 5% too large in our tests."], "caution": "The crystal's structure or ground state is in some doubt; see the notes after the results.", "values": {"is_altermagnet": false, "largest_spin_moment_within_a_sphere_μB": 3.48}, "structure": {"cell": {"a": 17.987, "b": 2.82, "c": 4.512, "beta": 90.32}, "sites": [["Mn", "4i", 0.0608, 0, 0.1895], ["Mn", "4i", 0.1848, 0, 0.5709], ["Ga", "4i", 0.3135, 0, 0.9193], ["Ga", "4i", 0.4379, 0, 0.3097]], "relaxed_in": "r²SCAN", "starting_structure": "a calculated one from the Alexandria database"}, "ground_state": {"method": "r²SCAN", "program": "dft", "energy_above_hull_meV_per_atom": 49, "magnetic_order": "antiferromagnetic"}, "notes_on_the_results": {"notes": ["In the calculated order, spins are parallel out to 2.82 Å, and opposed in all of the Mn1–Mn1 pairs at 3.56 Å and in all of the Mn1–Mn2 pairs at 3.58 Å. An element's sites are numbered as they come in the structure. The real crystal's pattern can be another.", "It isn't an altermagnet, since a translation takes one spin's atoms to the other's, which makes the two spins' bands the same at every k-point. None of the orders that were searched is one.", "The remaining notes are on the crystal's structure and ground state.", "The crystal lies 49 meV per atom above another structure of this formula, one from the Materials Project in space group P4/mmm."]}}